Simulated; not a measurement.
{"reaction": "TiCl3(OiPr) → TiHCl3 + Me2CO", "what": "β-Hydride elimination from OiPr in trichloro(isopropoxo)titanium, in the gas", "ligands": {"OiPr": "isopropoxo"}, "about": "Each species is calculated as one uncharged molecule in vacuum, in its lowest form found, whatever its form in a real solid, liquid or vapour. Molecules are chosen to fill series, and some have never been made.", "series": ["β-Hydride elimination from OiPr in MCl3(OiPr), in the gas", "β-Hydride elimination from X in TiCl3X, in the gas", "β-Hydride elimination from OiPr in Ti(OiPr)Z3, in the gas"], "method": {"program": "The DFT code, in Gaussian basis sets, with all electrons and scalar relativity (X2C).", "structures": "Shapes, conformers and spins were searched with the learned potential OrbMol-v2. The lowest few of each spin were then relaxed in PBE0-D3(BJ), which also gave the harmonic vibrations. That used x2c-TZVPPall on C and H, and the energies' basis on other atoms.", "energies": "Single points on those structures, each with a search for lower electronic states, in x2c-TZVPPall (quadruple zeta from K on) with added diffuse functions, and with no counterpoise correction. Open shells are unrestricted, and so is a singlet where that lowers it. Each species has the spin that is lowest in ωB97M-V, which is the main method. ωB97M(2) is a double hybrid.", "CCSD(T)": "On restricted Hartree–Fock orbitals, in x2c-TZVPPall, plus MP2's change on going to x2c-QZVPPall with added diffuse functions. Hf to Hg instead have cc-pwCVTZ-PP and cc-pwCVQZ-PP, with core potentials. The valence is correlated, with any shells just under it, and the rest is frozen. It isn't extrapolated to a complete basis.", "thermal_terms": "An ideal gas at 1 bar, of rigid rotors with PBE0-D3(BJ)'s unscaled harmonic vibrations. The entropy of modes under about 100 cm⁻¹ is damped by Grimme's formula. Only one conformer counts, so entropies and free energies of floppy molecules are rough. All the methods share these terms, and the spin–orbit shift.", "charges_and_bond_orders": "Intrinsic charges and spin populations come from the DFT code's own form of intrinsic atomic orbitals, and bond orders are Wiberg–Mayer indices in similar orbitals.", "spin_orbit_coupling": "Only degenerate radicals' first-order lowering is counted, from their PBE0 orbitals, or for a free atom from the DFT code's built-in PBE atom."}, "check_against_measurements": "This kind of step is unchecked, as the check had no such case. On 16 measured enthalpies of reductive elimination (of H2, CH4, SiH4 or a halogen, mostly from groups 13 and 14), ωB97M-V is off by a mean of 11 kJ/mol (3.7%), and passes the marks that were set beforehand.", "check_of_the_search": "Of 139 random reactions that were searched again, with 2.5 times the effort and other random starts, 0 of 263 species and 2 of 32 saddles came out over 4 kJ/mol lower. The largest fall in a barrier was 41 kJ/mol (13%). The reaction enthalpies moved by a mean of 0.1 kJ/mol (0.04%). That leaves out 1 whose repeat hadn't ended.", "doubts": ["Some of these results are doubtful; see the notes after them."], "products_less_reactants": {"enthalpy_at_298_K_kJ_per_mol": {"ωB97M-V": 233.7, "PBE0-D3(BJ)": 248.7, "r²SCAN-D4": 253.4, "ωB97M(2)": 252.7, "CCSD(T)": 251.7}, "agreement": "The 5 values agree on its sign. They span 20 kJ/mol, or 8% of ωB97M-V's.", "its_parts_kJ_per_mol": {"ωB97M-V electronic energy": 254.5, "spin–orbit shift": 0.0, "PBE0-D3(BJ) zero-point energy": -22.4, "heating to 298 K": 1.7}, "PBE0-D3(BJ)_entropy_at_298_K_J_per_mol_K": 173, "ωB97M-V_Gibbs_energy_at_1_bar_kJ_per_mol": {"298 K": 182, "500 K": 145, "700 K": 109}, "D3(BJ)_dispersion's_part_of_PBE0's_value_kJ_per_mol": 13.5}, "barrier": {"path": "One step, in the reactant's spin, in which a hydrogen moves from the ligand's β carbon to the centre, through a four-membered ring. No other mechanism was searched, and one may be faster.", "search": "It's the lowest found in 16 tries with the learned potential OrbMol-v2, refined in PBE0-D3(BJ). It was followed downhill to both sides in PBE0-D3(BJ) too. ", "check_against_measurements": "This reaction counts as unchecked, as the check had too few cases like it. A check on 9 measured activation energies (of β-hydride elimination from alkyls of B, Al and Ga, and of the decay of SiH4, Si2H6 and GeH4) missed its marks, as only 5 gave a saddle in PBE0. With ωB97M-V added for such saddles, 9 of the same cases give one, and ωB97M-V is off by a mean of 10 kJ/mol (6.3%), and most on Si2H6, whose saddle lies under its products. Its changes between like molecules are 83% off, and too few are clear for a verdict.", "notes": ["In enthalpy the saddle lies below the separate products, so parting those takes more than this barrier."], "from_the_separate_reactants_to_the_saddle_without_tunnelling": {"enthalpy_at_298_K_kJ_per_mol": {"ωB97M-V": 195.4, "PBE0-D3(BJ)": 206.8, "r²SCAN-D4": 206.5, "ωB97M(2)": 212.1, "CCSD(T)": 210.9}, "agreement": "The 5 values agree on its sign. They span 17 kJ/mol, or 9% of ωB97M-V's.", "its_parts_kJ_per_mol": {"ωB97M-V electronic energy": 212.4, "spin–orbit shift": 0.0, "PBE0-D3(BJ) zero-point energy": -17.5, "heating to 298 K": 0.6}, "PBE0-D3(BJ)_entropy_at_298_K_J_per_mol_K": 3, "ωB97M-V_Gibbs_energy_at_1_bar_kJ_per_mol": {"298 K": 194, "500 K": 194, "700 K": 194}, "D3(BJ)_dispersion's_part_of_PBE0's_value_kJ_per_mol": -2.1}, "saddle_in_PBE0-D3(BJ)": {"imaginary_wavenumber_cm⁻¹": 98, "breaking": [{"bond": "C–H", "length_Å": 2.307, "order": 0.04}, {"bond": "Ti–O", "length_Å": 2.093, "order": 0.35}], "forming": [{"bond": "Ti–H", "length_Å": 1.688, "order": 0.79}], "moving_hydrogen's_intrinsic_charge_e": -0.25, "centre's_intrinsic_charge_e": 1.17, "atoms_Å": "Ti 0.000 0.000 0.000; Cl -1.806 1.156 0.531; Cl 1.501 1.035 1.225; Cl 0.942 0.143 -1.991; C -0.243 -3.727 -0.475; C -1.137 -2.622 -0.038; C -2.041 -2.851 1.121; O -1.198 -1.573 -0.687; H 0.413 -3.399 -1.276; H 0.338 -4.095 0.372; H -0.862 -4.560 -0.821; H 0.425 -1.286 1.009; H -1.469 -3.213 1.977; H -2.751 -3.642 0.856; H -2.580 -1.943 1.376"}}, "rates": {"method": "Transition-state theory for this one path, with no tunnelling or recrossing. It's capped where the step or its reverse would outrun the collisions of hard spheres 5 Å across. It's the forward rate alone, in the high-pressure limit, so a small molecule at a reactor's pressure can be far slower, and a surface far faster. The rates aren't checked against measurements, and an error of 10 kJ/mol changes one 8-fold at 300 °C. The methods share their entropies, whose error can be tenfold too, and isn't in the spread.", "200 °C": {"log10_of_the_rate_per_s": {"ωB97M-V": -8.5, "PBE0-D3(BJ)": -9.7, "r²SCAN-D4": -9.7, "ωB97M(2)": -10.3, "CCSD(T)": -10.2}, "spread_across_methods_in_powers_of_ten": 1.8, "in_ωB97M-V": {"set_by": "the saddle", "ΔH_kJ_per_mol": 196, "log10_of_the_prefactor_of_exp(−ΔH/RT)_per_s": 13.1}}, "300 °C": {"log10_of_the_rate_per_s": {"ωB97M-V": -4.6, "PBE0-D3(BJ)": -5.7, "r²SCAN-D4": -5.6, "ωB97M(2)": -6.1, "CCSD(T)": -6.0}, "spread_across_methods_in_powers_of_ten": 1.5, "in_ωB97M-V": {"set_by": "the saddle", "ΔH_kJ_per_mol": 196, "log10_of_the_prefactor_of_exp(−ΔH/RT)_per_s": 13.2}}, "400 °C": {"log10_of_the_rate_per_s": {"ωB97M-V": -1.9, "PBE0-D3(BJ)": -2.8, "r²SCAN-D4": -2.8, "ωB97M(2)": -3.2, "CCSD(T)": -3.1}, "spread_across_methods_in_powers_of_ten": 1.3, "in_ωB97M-V": {"set_by": "the saddle", "ΔH_kJ_per_mol": 196, "log10_of_the_prefactor_of_exp(−ΔH/RT)_per_s": 13.3}}}, "species": [{"species": "TiCl3(OiPr)", "name": "trichloro(isopropoxo)titanium", "formula": "C3H7Cl3OTi", "spin": "singlet", "starts_relaxed": {"by the learned potential": 24, "by DFT, until clearly higher": 3}, "in_PBE0-D3(BJ)": {"bonds_to_the_centre": [{"ligand": "Cl", "count": 3, "distances_Å": {"Ti–Cl": 2.191}, "bond_order": 0.98, "relaxed_force_constant_N_per_m": 245, "ligand's_intrinsic_charge_e": -0.37}, {"ligand": "OiPr", "count": 1, "distances_Å": {"Ti–O": 1.715}, "bond_order": 1.25, "relaxed_force_constant_N_per_m": 495, "ligand's_intrinsic_charge_e": -0.16}], "angles_degrees": {"Cl–Ti–Cl": [110, 111], "Cl–Ti–O": [108, 109]}, "centre's_charge_e": {"intrinsic": 1.26, "Bader": 2.14}, "dipole_moment_D": 4.15, "highest_filled_level_eV": -8.95, "orbital_gap_eV": 6.14, "zero_point_energy_kJ_per_mol": 269.6, "entropy_at_298_K_J_per_mol_K": 458, "strongest_harmonic_infrared_bands_[cm⁻¹,km/mol]": [[493, 318], [1066, 158], [1165, 476], [1192, 63], [3144, 56]], "atoms_Å": "Ti 0.000 0.000 0.000; Cl -0.423 -0.216 2.139; Cl 1.832 -1.073 -0.546; Cl -1.705 -0.721 -1.173; C -1.082 3.330 -1.462; C 0.049 3.070 -0.493; C -0.168 3.696 0.867; O 0.203 1.670 -0.334; H -2.024 2.958 -1.056; H -1.180 4.403 -1.638; H -0.897 2.838 -2.417; H 0.994 3.425 -0.919; H -0.235 4.780 0.769; H 0.656 3.459 1.540; H -1.095 3.329 1.310"}}, {"species": "TiHCl3", "name": "trichlorohydridotitanium", "formula": "HCl3Ti", "spin": "singlet", "starts_relaxed": {"by the learned potential": 16, "by DFT, until clearly higher": 3}, "in_PBE0-D3(BJ)": {"bonds_to_the_centre": [{"ligand": "H", "count": 1, "distances_Å": {"Ti–H": 1.659}, "bond_order": 0.88, "relaxed_force_constant_N_per_m": 193, "ligand's_intrinsic_charge_e": -0.21}, {"ligand": "Cl", "count": 3, "distances_Å": {"Ti–Cl": 2.163}, "bond_order": 1.07, "relaxed_force_constant_N_per_m": 265, "ligand's_intrinsic_charge_e": -0.32}], "angles_degrees": {"Cl–Ti–Cl": [115, 116], "Cl–Ti–H": [103]}, "centre's_charge_e": {"intrinsic": 1.16, "Bader": 1.99}, "dipole_moment_D": 0.17, "highest_filled_level_eV": -9.65, "orbital_gap_eV": 6.21, "zero_point_energy_kJ_per_mol": 27.7, "entropy_at_298_K_J_per_mol_K": 336, "strongest_harmonic_infrared_bands_[cm⁻¹,km/mol]": [[114, 4], [404, 9], [452, 59], [573, 292], [1842, 123]], "atoms_Å": "Ti 0.000 0.000 0.000; H 0.394 -1.609 0.091; Cl 0.156 0.405 -2.119; Cl 1.512 0.925 1.239; Cl -2.007 0.037 0.805"}}, {"species": "Me2CO", "name": "acetone", "formula": "C3H6O", "smiles": "CC(C)=O", "spin": "singlet"}], "notes_on_the_results": {"doubts": ["In PBE0-D3(BJ), the saddle keeps 1 stray imaginary mode, of up to 57i cm⁻¹, which pushing the atoms that way didn't remove."]}, "run_times": ["search over shapes, conformers and spins, with the learned potential OrbMol-v2, 3 runs (5 to 15 atoms): 17 to 80 s each on 4 vCPUs (AMD EPYC, Intel Xeon).", "PBE0-D3(BJ) relaxations and vibrations, in the DFT code (15 atoms): 339 s on 8 vCPUs (AMD EPYC).", "single points in four functionals, with PBE0's charges and bond orders, in the DFT code, 2 runs (15 atoms): 134 to 165 s each on 8 vCPUs (AMD EPYC, Intel Xeon).", "PBE0-D3(BJ) relaxations and vibrations, in the DFT code, 2 runs (5 to 10 atoms): 15 to 128 s each on 4 vCPUs (AMD EPYC).", "single points in four functionals, with PBE0's charges and bond orders, in the DFT code, 2 runs (5 to 10 atoms): 29 to 40 s each on 4 vCPUs (AMD EPYC).", "CCSD(T) in a triple-zeta basis, and MP2 in a quadruple-zeta one, in the DFT code, 2 runs (15 atoms): 314 to 395 s each on 16 vCPUs (AMD EPYC).", "CCSD(T) in a triple-zeta basis, and MP2 in a quadruple-zeta one, in the DFT code, 2 runs (5 to 10 atoms): 11 to 16 s each on 8 vCPUs (AMD EPYC).", "search for the saddle point, with the learned potential OrbMol-v2 (15 atoms): 210 s on 4 vCPUs (AMD EPYC).", "PBE0-D3(BJ) saddle search and vibrations, in the DFT code (15 atoms): 569 s on 8 vCPUs (AMD EPYC)."]}